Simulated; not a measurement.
{"formula": "LiYbPb", "space_group": "P-6m2", "property": "Bader charges", "method": {"name": "r²SCAN, with Bader's analysis of the density", "program": "our DFT code", "known_error": "In our tests on over 100 crystals, our DFT code's and VASP's mean charges of an element differed by 0.01 e in the median, and by about 0.3 e at most, in perchlorates, where our DFT code's match a calculation with all the electrons."}, "notes": ["Sites are numbered by element in the order of the structure's list, and are given only where an element's atoms differ by 0.05 e or more.", "A Bader charge is not an oxidation state: in a salt it's usually smaller, and in an alloy it also counts how the atoms share the space.", "Our own script averages the atoms' charges, and gives any maximum of the density on a bond between two like atoms of a non-metal or metalloid to those atoms.", "Electrons between the atoms, as in an electride, count as an atom's unless the density has a maximum there.", "The values leave out spin–orbit coupling.", "The remaining notes are on the crystal's structure and ground state.", "r²SCAN binds trivalent Yb too weakly, by about 0.6 eV for each Yb atom beyond its usual error, and divalent YbCl₂ by 0.4, in our tests against measurement. It also puts Yb's filled 4f levels too high, which narrows the gap of a compound of divalent Yb or closes it."], "caution": "The crystal's structure or ground state is in some doubt; see the notes after the results.", "structure": {"cell": {"a": 4.872, "c": 10.8}, "sites": [["Li", "1a", 0, 0, 0], ["Li", "2h", "1/3", "2/3", 0.3052], ["Yb", "1f", "2/3", "1/3", 0.5], ["Yb", "2i", "2/3", "1/3", 0.1666], ["Pb", "1c", "1/3", "2/3", 0], ["Pb", "2g", 0, 0, 0.344]], "relaxed_in": "r²SCAN", "starting_structure": "a measured one from the Crystallography Open Database"}, "values": {"mean_charges_e": {"Li": 0.84, "Yb": 1.28, "Pb": -2.12}, "charges_of_unlike_sites_e": {"Pb1": -2.42, "Pb2": -1.97}, "mean_basin_volumes_Å3": {"Li": 4.0, "Yb": 20.1, "Pb": 50.0}}, "ground_state": {"method": "r²SCAN", "program": "our DFT code", "energy_above_hull_meV_per_atom": 0, "magnetic_order": "antiferromagnetic"}, "notes_on_the_results": {"notes": ["The remaining notes are on the crystal's structure and ground state.", "Learned potentials relaxed some other structures of this formula and put them higher, and DFT didn't calculate them, so one may still be lower.", "DFT often gives a metal weak moments that the real one lacks, so this one's may not be real.", "Spin–orbit coupling takes the ground state's density of states at the Fermi level from 1.24 to 4.25 per eV per atom. So large a change may come from a sharp peak, and is then unreliable.", "Spin–orbit coupling takes the ground state's largest spin moment from 0.21 to 0.14 μB."]}, "run_times": {"this_property": ["Our DFT code, r²SCAN single point with Bader charges (18 atoms, 300 k-points, spin-polarised): 9.0 min on 16 vCPUs (AMD EPYC)."]}}